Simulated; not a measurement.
{"formula": "AcCo4O8", "space_group": "C2/m", "property": "altermagnetism and spin splitting", "method": {"name": "r²SCAN+U (U = 2.3 eV on Co)", "program": "dft", "known_error": "Its classing of a given order agreed with a second analysis for all 137 antiferromagnets in our tests, so it is as sure as the calculated order and structure."}, "notes": ["These values belong to the calculated collinear order, which may well not be the real one, and another order would have others.", "The values leave out spin–orbit coupling.", "The remaining notes are on the crystal's structure and ground state.", "In our tests on oxides, the gap in r²SCAN with a U missed measured ones by 0.5 eV on average, and was about as often too wide as too narrow.", "r²SCAN+U can choose the wrong magnetic order, or give one to a crystal that really has none.", "With a U, an order of the d orbitals can distort a crystal far more than it really does."], "caution": "The crystal's structure or ground state is in some doubt; see the notes after the results.", "values": {"is_altermagnet": false, "largest_spin_moment_within_a_sphere_μB": 1.0}, "structure": {"cell": {"a": 9.729, "b": 5.634, "c": 6.759, "beta": 119.94}, "sites": [["Co", "2a", 0, 0, 0], ["Co", "2b", 0, 0.5, 0], ["Co", "4e", 0.25, 0.25, 0], ["Ac", "2c", 0, 0, 0.5], ["O", "4i", 0.2208, 0, 0.1645], ["O", "4i", 0.2747, 0, 0.8298], ["O", "8j", 0.0233, 0.2478, 0.8299]], "relaxed_in": "r²SCAN+U (U = 2.3 eV on Co)", "starting_structure": "a guess, made by putting other elements into another crystal's structure, and relaxing or resizing it with learned potentials"}, "ground_state": {"method": "r²SCAN+U", "program": "dft", "energy_above_hull_meV_per_atom": 36, "magnetic_order": "antiferromagnetic", "kind_of_order_is_decided_in_this_method": false}, "notes_on_the_results": {"notes": ["In the calculated order, spins are parallel out to 5.63 Å, and opposed in all of the Co1–Co1 pairs at 6.67 Å and in all at 6.76 Å. An element's sites are numbered as they come in the structure. The real crystal's pattern can be another.", "It isn't an altermagnet, since a translation takes one spin's atoms to the other's, which makes the two spins' bands the same at every k-point. None of the orders that were searched is one.", "The remaining notes are on the crystal's structure and ground state.", "The crystal's relaxation began in space group R-3m with 13 atoms in the primitive cell, and didn't keep that symmetry.", "The magnetic order is undecided, since the lowest states are too close to rank with confidence."]}}